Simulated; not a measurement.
{"material": "amorphous SiO₂/largely crystalline HfO₂ with an oxide layer of 50% Be and 50% C, at 3.6×10¹⁴ cations/cm²", "family": "thinner and thicker dipole layers between amorphous silica and largely crystalline hafnia", "design": {"dopant": "Be", "codopant": "C", "share": 50, "cations": 4}, "added_cations_1e14_per_cm2": {"Be": 1.81, "C": 1.81}, "method": "Learned potentials made this structure. NEP89 quenched the two films, and PET-MAD relaxed them, and then, with every mass set to 25 u, melted the middle of the stack at 5000 K, held it at 3200 K for 4.5 ps, cooled it to 1400 K in 9 ps and then to 100 K, and relaxed it. r²SCAN at 500 eV (PAW, Γ point, dipole correction) then relaxed it for up to 12 steps, towards 0.12 eV/Å. Atoms tagged 0 stayed where the potentials put them, and those tagged 2 moved as one body. The undoped stacks' and crystalline oxides' values were calculated beforehand in the DFT code, with the same PAW files. A threshold shift is the vacuum step of a blank, which is the same stack with a layer of HfO₂, less this stack's. In trials with C alone, at eight cations a cell, no chain of bonds joined the silica to the hafnia in 12 of 16 cells. The shift of such a cell is that of two separate faces with the oxide between them, and not of a bonded gate stack. About half of the carbon was free CO₂. The blank's layer has as many cations as this one. What HSE06 adds to the blank is taken from a blank with eight. No cell was tested for whether bonds still join the silica to the hafnia.", "check_against_measurements": "At this dose the method failed its check. With La, Al and Y, mean shifts from the blank were 0.165 V off, where predicting no shift gives 0.166, though the three came out in the measured order. From the stack with no layer, which wasn't the check's zero, they were 0.05 V off. The measured values were interpolated or scaled from other doses, and the other elements and quantities are unchecked at this one. No measured shift was compared for Be. No measured shift was compared for C.", "limits": "There is no silicon channel, gate metal or fixed charge, and the layer was put at the interface by hand. The potentials have no explicit long-range electrostatics. PET-MAD's energies favour large dipoles more than r²SCAN's do, so it probably exaggerates differences between layers. The slab's free faces can set its gap. The melt's height is fixed by an assumed volume for each oxide, which the added thickness mostly repeats.", "note": "This is one small glass. Its step scatters from glass to glass by 0.6 to 1.2 V, depending on the layer, so only the mean of many is a prediction. A state's shares are as the DFT code divides it among the atoms, and another division would give other shares.", "zero_of_the_shifts": "The blank only adds HfO₂ to HfO₂, which should shift nothing, yet its vacuum step lies 0.21 ± 0.05 V from that of the stack with no layer, for an unknown cause. So the zero of these shifts is unsure by about that much, and those from the blank were mostly more negative than the measured ones. This layer's mean shift is negative from the blank and positive from the stack with no layer, so the calculation doesn't show which way it moves a threshold.", "threshold_shift_of_all_cells_V": {"mean": -0.078, "standard_error": 0.097, "cells": 120, "mean_from_the_stack_with_no_layer": 0.145}, "r2SCAN": {"vacuum_step_hafnia_less_silica_eV": -3.102, "slab_gap_eV": 2.827, "highest_filled_state_shares": {"O": 0.94, "Si": 0.04, "Hf": 0.0, "Be": 0.02, "C": 0.0}, "lowest_empty_state_shares": {"O": 0.39, "Si": 0.0, "Hf": 0.61, "Be": 0.0, "C": 0.0}, "threshold_shift_V": 1.714, "largest_force_left_eV_per_angstrom": 0.168, "dopants": {"Be": {"effective_coordination_number": 2.79, "oxygen_bond_angstrom": 1.523, "share_of_its_oxygens_on_Si": 0.6, "share_of_its_oxygens_on_Hf": 0.4}, "C": {"effective_coordination_number": 2.69, "oxygen_bond_angstrom": 1.268, "share_of_its_oxygens_on_Si": 0.0, "share_of_its_oxygens_on_Hf": 0.83}}, "Si_O_Si_bridges": 44, "oxygens_on_one_Si": 8, "O_O_bonds": 0}, "structure_from_the_learned_potentials": {"cell_angstrom": [10.5, 10.5, 28.0], "elements": "O O Si O Si O O O O O Si Si O O O O O O O Si O O Si O O O O O Si O O O O Si O Si O Si O O Si O O O Si O O O Si O Si Si Si Si Si O O O O O O O O O Si Si Si Si O Si O Si O O O Hf O O O O O O O Hf Hf O O O O O Hf Hf O O O O O O Hf Hf O O Hf O Hf O O Hf Hf O Hf Hf O O Hf O Hf O O Hf O O O O O O Hf O Hf O O Hf O O O Hf O Hf Hf O O Hf Hf O O O O Be O O C C Be O", "tags": "1110110010000111110001001100101010111010100110110100000000110000011111112122121211122221112122111121111112211221122212222121222211221112112221121111111111", "positions_angstrom": [[2.344, 3.199, 11.963], [10.272, 4.67, 9.633], [2.2, 0.474, 9.56], [2.556, 7.418, 8.781], [1.19, 2.045, 11.863], [8.864, 6.079, 11.295], [2.048, 0.667, 7.954], [3.734, 3.728, 6.02], [1.524, 9.551, 9.924], [0.396, 8.59, 7.736], [4.088, 7.032, 8.431], [5.14, 9.681, 6.902], [4.251, 5.845, 7.343], [3.256, 0.541, 14.226], [2.04, 8.744, 13.48], [8.274, 1.74, 13.497], [0.227, 7.305, 9.987], [1.077, 5.545, 11.748], [7.866, 5.01, 7.631], [4.957, 4.532, 6.705], [5.914, 10.472, 8.103], [8.258, 10.473, 9.318], [1.022, 4.642, 8.594], [4.654, 8.32, 7.641], [6.221, 1.418, 10.302], [6.074, 9.295, 10.252], [7.579, 8.41, 7.932], [7.849, 2.363, 8.371], [8.826, 2.654, 12.292], [9.134, 9.117, 5.86], [1.24, 0.73, 12.708], [1.551, 3.405, 7.682], [7.144, 4.383, 9.978], [1.189, 8.236, 9.084], [5.078, 0.133, 12.284], [10.358, 5.924, 10.717], [4.063, 7.494, 12.314], [7.139, 3.821, 8.451], [3.869, 5.096, 11.613], [9.204, 5.132, 5.488], [2.377, 4.648, 11.252], [6.347, 9.361, 5.826], [3.873, 10.435, 6.228], [2.295, 4.784, 9.614], [5.227, 0.169, 10.72], [7.524, 7.031, 5.745], [6.305, 6.053, 11.857], [1.325, 1.638, 10.269], [2.306, 0.413, 6.37], [3.769, 0.394, 10.0], [7.704, 5.474, 6.083], [7.001, 9.549, 8.926], [0.225, 5.644, 5.876], [2.143, 3.384, 6.14], [7.676, 8.526, 6.306], [5.615, 3.677, 7.922], [6.231, 4.824, 5.676], [2.024, 1.841, 5.637], [4.866, 6.734, 9.802], [8.712, 1.984, 10.85], [0.423, 7.21, 5.42], [0.58, 5.734, 7.47], [1.295, 9.807, 5.705], [1.266, 4.502, 5.311], [0.193, 8.676, 6.145], [4.79, 6.396, 11.391], [7.535, 5.143, 11.352], [7.738, 1.45, 9.722], [7.9, 3.988, 12.436], [3.134, 7.621, 13.659], [2.538, 6.214, 14.298], [3.901, 8.538, 16.254], [9.245, 6.914, 20.854], [2.431, 4.909, 17.468], [7.496, 9.667, 22.628], [5.748, 8.378, 22.248], [0.421, 0.613, 19.1], [2.25, 4.394, 20.664], [3.949, 10.471, 19.111], [3.999, 1.984, 22.686], [8.63, 1.645, 16.398], [7.343, 0.819, 19.072], [6.794, 4.06, 15.5], [9.252, 3.135, 22.252], [0.497, 0.55, 21.153], [5.753, 4.386, 20.667], [0.501, 1.984, 22.681], [0.923, 8.382, 18.7], [2.742, 7.592, 16.853], [7.497, 5.725, 19.069], [9.246, 8.379, 22.246], [9.278, 8.31, 18.729], [3.993, 9.668, 22.622], [7.497, 7.226, 22.674], [5.516, 1.384, 17.375], [10.439, 4.732, 16.257], [4.113, 6.406, 19.058], [4.067, 3.022, 19.163], [7.497, 5.795, 21.148], [7.299, 2.106, 15.089], [9.243, 6.839, 17.56], [7.979, 3.292, 18.362], [5.765, 10.068, 18.449], [9.239, 9.879, 17.483], [9.443, 4.858, 18.034], [3.994, 7.228, 22.674], [3.997, 4.424, 22.62], [2.173, 3.298, 18.688], [1.973, 10.199, 18.246], [0.493, 9.67, 22.618], [3.996, 5.797, 21.148], [5.978, 2.787, 18.794], [4.274, 8.158, 14.766], [7.501, 1.982, 22.689], [3.998, 0.55, 21.16], [0.499, 4.425, 22.615], [3.69, 1.51, 15.878], [5.751, 9.637, 20.669], [2.248, 6.917, 20.85], [5.752, 3.132, 22.254], [2.25, 1.664, 20.866], [6.413, 6.06, 16.394], [5.747, 6.911, 20.858], [2.793, 3.197, 15.317], [2.245, 9.64, 20.664], [9.25, 4.389, 20.664], [2.25, 3.136, 22.25], [5.75, 1.661, 20.872], [6.026, 6.78, 18.345], [10.402, 2.94, 12.369], [9.248, 1.665, 20.868], [7.499, 0.547, 21.161], [0.544, 5.668, 19.091], [7.149, 8.44, 18.79], [5.242, 8.461, 17.226], [2.246, 8.38, 22.243], [0.097, 3.1, 18.457], [2.175, 6.738, 18.515], [0.496, 5.799, 21.142], [7.502, 4.423, 22.622], [9.241, 9.64, 20.667], [9.206, 1.595, 18.262], [1.79, 4.84, 15.527], [0.498, 7.229, 22.67], [9.49, 9.58, 15.245], [5.488, 1.365, 14.745], [5.591, 4.302, 17.384], [2.073, 10.259, 13.474], [0.756, 10.156, 16.512], [3.406, 10.039, 16.613], [6.28, 4.796, 16.403], [10.025, 9.847, 16.276], [4.658, 0.613, 13.586], [2.391, 1.666, 17.562]]}, "structure_after_r2SCAN": {"cell_angstrom": [10.5, 10.5, 28.0], "elements": "O O Si O Si O O O O O Si Si O O O O O O O Si O O Si O O O O O Si O O O O Si O Si O Si O O Si O O O Si O O O Si O Si Si Si Si Si O O O O O O O O O Si Si Si Si O Si O Si O O O Hf O O O O O O O Hf Hf O O O O O Hf Hf O O O O O O Hf Hf O O Hf O Hf O O Hf Hf O Hf Hf O O Hf O Hf O O Hf O O O O O O Hf O Hf O O Hf O O O Hf O Hf Hf O O Hf Hf O O O O Be O O C C Be O", "tags": "1110110010000111110001001100101010111010100110110100000000110000011111112122121211122221112122111121111112211221122212222121222211221112112221121111111111", "positions_angstrom": [[2.445, 3.302, 11.911], [10.282, 4.651, 9.644], [2.233, 0.46, 9.557], [2.556, 7.418, 8.781], [1.321, 2.121, 11.842], [8.857, 6.053, 11.293], [2.048, 0.667, 7.954], [3.734, 3.728, 6.02], [1.536, 9.548, 9.93], [0.396, 8.59, 7.736], [4.088, 7.032, 8.431], [5.14, 9.681, 6.902], [4.251, 5.845, 7.343], [3.615, 0.931, 14.246], [2.571, 9.076, 13.686], [8.578, 1.83, 13.7], [0.216, 7.302, 9.976], [1.05, 5.586, 11.763], [7.866, 5.01, 7.631], [4.957, 4.532, 6.705], [5.914, 10.472, 8.103], [8.258, 10.476, 9.312], [1.022, 4.642, 8.594], [4.654, 8.32, 7.641], [6.219, 1.448, 10.257], [6.092, 9.313, 10.27], [7.579, 8.41, 7.932], [7.849, 2.363, 8.371], [8.925, 2.632, 12.336], [9.134, 9.117, 5.86], [1.493, 0.89, 12.794], [1.551, 3.405, 7.682], [7.164, 4.333, 9.992], [1.189, 8.236, 9.084], [5.219, 0.234, 12.317], [10.342, 5.925, 10.705], [4.454, 7.713, 12.388], [7.139, 3.821, 8.451], [3.766, 5.383, 11.716], [9.204, 5.132, 5.488], [2.378, 4.764, 11.241], [6.347, 9.361, 5.826], [3.873, 10.435, 6.228], [2.301, 4.842, 9.608], [5.266, 0.197, 10.731], [7.524, 7.031, 5.745], [6.322, 5.958, 11.876], [1.393, 1.643, 10.278], [2.306, 0.413, 6.37], [3.785, 0.37, 10.054], [7.704, 5.474, 6.083], [7.001, 9.549, 8.926], [0.225, 5.644, 5.876], [2.143, 3.384, 6.14], [7.676, 8.526, 6.306], [5.615, 3.677, 7.922], [6.231, 4.824, 5.676], [2.024, 1.841, 5.637], [4.89, 6.773, 9.811], [8.68, 1.872, 10.957], [0.423, 7.21, 5.42], [0.58, 5.734, 7.47], [1.295, 9.807, 5.705], [1.266, 4.502, 5.311], [0.193, 8.676, 6.145], [4.875, 6.5, 11.41], [7.564, 5.078, 11.363], [7.755, 1.455, 9.729], [7.959, 3.938, 12.453], [3.678, 7.975, 13.786], [3.084, 6.627, 14.525], [4.758, 8.99, 16.324], [10.139, 7.281, 20.946], [3.184, 5.349, 17.476], [8.39, 10.034, 22.719], [6.642, 8.745, 22.339], [1.328, 0.94, 19.187], [3.144, 4.761, 20.756], [4.892, 10.891, 19.185], [4.894, 2.351, 22.778], [9.424, 2.016, 16.487], [8.248, 1.126, 19.172], [7.51, 4.302, 15.618], [10.146, 3.502, 22.344], [1.391, 0.917, 21.245], [6.648, 4.753, 20.759], [1.395, 2.351, 22.773], [1.745, 8.732, 18.912], [3.55, 8.317, 17.175], [8.372, 6.105, 19.169], [10.14, 8.746, 22.338], [10.147, 8.722, 18.846], [4.887, 10.035, 22.714], [8.391, 7.594, 22.766], [6.625, 1.779, 17.342], [11.02, 5.038, 16.417], [4.986, 6.764, 19.127], [4.926, 3.408, 19.195], [8.391, 6.162, 21.239], [7.809, 2.28, 15.387], [10.152, 7.213, 17.75], [8.828, 3.63, 18.528], [6.668, 10.427, 18.455], [10.142, 10.246, 17.55], [10.246, 5.22, 18.242], [4.889, 7.596, 22.765], [4.892, 4.791, 22.711], [3.015, 3.698, 18.723], [2.873, 10.507, 18.311], [1.387, 10.036, 22.71], [4.89, 6.164, 21.239], [6.842, 3.146, 18.876], [4.899, 8.482, 14.838], [8.396, 2.349, 22.78], [4.892, 0.917, 21.251], [1.393, 4.792, 22.707], [4.194, 1.91, 15.77], [6.645, 10.004, 20.761], [3.142, 7.284, 20.941], [6.646, 3.499, 22.346], [3.144, 2.031, 20.957], [7.397, 6.387, 16.429], [6.641, 7.278, 20.949], [3.28, 3.596, 15.317], [3.139, 10.007, 20.756], [10.144, 4.756, 20.756], [3.144, 3.503, 22.342], [6.645, 2.028, 20.964], [6.899, 7.116, 18.374], [10.488, 2.968, 12.277], [10.142, 2.032, 20.96], [8.393, 0.914, 21.252], [1.441, 5.994, 19.21], [7.992, 8.802, 18.846], [6.136, 8.787, 17.226], [3.14, 8.748, 22.335], [0.955, 3.452, 18.58], [3.029, 7.115, 18.634], [1.391, 6.166, 21.234], [8.396, 4.79, 22.714], [10.136, 10.007, 20.759], [10.08, 1.934, 18.308], [2.312, 5.21, 15.612], [1.392, 7.596, 22.761], [10.421, 9.859, 15.336], [5.93, 1.723, 14.712], [6.49, 4.768, 17.561], [2.456, 10.561, 13.549], [1.674, 10.5, 16.604], [4.446, 10.534, 16.681], [7.151, 5.142, 16.497], [10.937, 10.169, 16.359], [5.048, 0.934, 13.574], [3.205, 2.036, 17.657]]}, "run_times": ["melt and quench of 2 cells with the learned potential PET-MAD, 64 runs (154 atoms): 2,190 to 4,213 s each on 4 vCPUs (AMD EPYC, Intel Xeon).", "r²SCAN relaxation, 121 runs (154 atoms): 111 to 4,008 s each on 16 vCPUs (AMD EPYC, Intel Xeon).", "HSE06 single point, 4 runs (154 atoms): 328 to 388 s each on 16 vCPUs (AMD EPYC)."]}